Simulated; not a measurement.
{"formula": "La3GdO4Br4", "space_group": "P4mm", "property": "altermagnetism and spin splitting", "method": {"name": "r²SCAN", "program": "dft", "known_error": "Its classing of a given order agreed with a second analysis for all 137 antiferromagnets in our tests, so it is as sure as the calculated order and structure."}, "notes": ["In the calculated order, spins are opposed in all of the Gd–Gd pairs at 4.06 Å and in none at 5.75 Å. The real crystal's pattern can be another.", "The remaining notes are on the crystal's structure and ground state.", "The gap in r²SCAN is typically 20 to 30% too narrow, by our tests.", "r²SCAN can choose the wrong magnetic order, or give one to a crystal that really has none."], "values": {"is_altermagnet": false, "largest_spin_moment_within_a_sphere_μB": 6.87}, "structure": {"cell": {"a": 4.063, "c": 15.961}, "sites": [["La", "1a", 0, 0, 0], ["La", "1a", 0, 0, 0.4912], ["La", "1b", 0.5, 0.5, 0.6459], ["Gd", "1b", 0.5, 0.5, 0.1456], ["O", "2c", 0.5, 0, 0.0772], ["O", "2c", 0.5, 0, 0.5691], ["Br", "1a", 0, 0, 0.2439], ["Br", "1a", 0, 0, 0.7467], ["Br", "1b", 0.5, 0.5, 0.3932], ["Br", "1b", 0.5, 0.5, 0.9015]], "relaxed_in": "r²SCAN", "starting_structure": "a calculated one from the Materials Project"}, "ground_state": {"method": "r²SCAN", "program": "dft", "energy_above_hull_meV_per_atom": 13, "magnetic_order": "antiferromagnetic"}, "notes_on_the_results": {"notes": ["It isn't an altermagnet, since a translation takes one spin's atoms to the other's, which makes the two spins' bands the same at every k-point. None of the orders that were searched is one."]}}